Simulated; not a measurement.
{"formula": "Ba4ScWReO12", "space_group": "R3m", "property": "refractive index and optical absorption", "method": {"name": "r²SCAN by independent particles, moved to HSE06's gap, without excitons, local fields, phonons or spin–orbit coupling", "program": "dft", "known_error": "In our tests on 54 crystals with direct gaps over 1.2 eV, it missed the refractive index measured below the gap by 3% on average, while Abbe numbers were about a quarter too high, and absorption near the edge was often only half the measured."}, "notes": ["If p, d or f levels of W and Re form a band edge, spin–orbit coupling mixes them, which can brighten a weak or forbidden transition, though not one that parity forbids.", "The onsets share the error of HSE06's gap. In our tests on 25 oxides of early transition metals to which it gave 2 to 4 eV, HSE06 missed the measured gap, mostly an edge of absorption, by 0.4 eV on average, and was usually too wide.", "Coordinates of k are in the reciprocal axes of the conventional cell.", "The remaining notes are on the crystal's structure and ground state.", "The gap in r²SCAN is typically 20 to 30% too narrow, by our tests."], "caution": "Some of these results are doubtful; see the notes after them.", "structure": {"cell": {"a": 5.762, "c": 27.942}, "sites": [["Ba", "3a", 0, 0, 0], ["Ba", "3a", 0, 0, 0.155], ["Ba", "3a", 0, 0, 0.4201], ["Ba", "3a", 0, 0, 0.5817], ["Sc", "3a", 0, 0, 0.2913], ["W", "3a", 0, 0, 0.7109], ["Re", "3a", 0, 0, 0.8697], ["O", "9b", 0.1565, 0.8435, 0.9124], ["O", "9b", 0.1591, 0.8409, 0.744], ["O", "9b", 0.1733, 0.8267, 0.3319], ["O", "9b", 0.1781, 0.8219, 0.5027]], "relaxed_in": "r²SCAN", "starting_structure": "a calculated one from the Materials Project"}, "values": {"refractive_index_at_long_wavelengths": 2.19, "electronic_permittivity": 4.79, "refractive_index_at_589_nm": 2.28, "refractive_index_at_589_nm_by_polarisation": {"across c": 2.29, "along c": 2.24}, "birefringence_at_long_wavelengths": 0.05, "birefringence_at_589_nm": 0.049, "abbe_number": 18, "onset_of_direct_absorption_at_1_per_μm_eV": 3.49, "onset_above_band_gap_eV": 0.23, "onset_of_direct_absorption_at_10_per_μm_eV": 3.74, "direct_absorption_at_589_nm_per_μm": 0, "efficiency_of_an_ideal_solar_cell_0.5_μm_thick_by_direct_absorption_percent": 1.6}, "ground_state": {"method": "r²SCAN", "program": "dft", "energy_above_hull_meV_per_atom": 0, "magnetic_order": "none"}, "notes_on_the_results": {"notes": ["Every transition is moved up by 0.94 eV, which makes the least direct gap 3.30 eV, as in HSE06. The band gap in HSE06 is 3.26 eV, and without phonons nothing is absorbed between the two.", "The transition across r²SCAN's least direct gap, at the zone-boundary point k = (0.5, 0, 0.5), is weak: its Kane energy 2|p|²/m is 0.02 eV, as a mean over polarisations (0.02 across c and 0.00 along c). The first transition at that point whose mean Kane energy is 1 eV or more lies 2.24 eV higher.", "The polarisations' onsets lie close together: their spread, from where one reaches 1 per μm to where all do, is 0.01 eV.", "Up to 10 eV, the mean ε₂, smoothed by 0.1 eV, has peaks of 4.7 at 4.7 eV, 4.9 at 5.2 eV, 5.3 at 6.1 eV and 2.9 at 7.2 eV.", "Spin–orbit coupling, which is left out, narrows the least direct gap by 0.06 eV, and may move the onsets by as much."]}, "run_times": {"this_property": ["HSE06 single point (19 atoms, 32 k-points): 20 s on 16 vCPUs (Intel Xeon).", "r²SCAN single point with independent-particle optics (19 atoms, 64 k-points, 169 bands, k·p interpolation between the k-points): 71 s on 4 vCPUs (Intel Xeon).", "r²SCAN single point with independent-particle optics (19 atoms, 64 k-points, 1 k-point for the optics, 63 empty bands): 33 s on 4 vCPUs (Intel Xeon).", "Together these used 12 vCPU-minutes."]}}